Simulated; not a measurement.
{"formula": "Rb4Dy3ScSe8", "space_group": "R-3m", "property": "band gap", "method": {"name": "HSE06, without phonons or spin–orbit coupling", "program": "our DFT code", "known_error": "In our tests on six semiconductors with 4f electrons in the core, HSE06's gap was narrower than the measured one, mostly an edge of absorption, by 0.35 eV on average and by up to 0.6."}, "notes": ["Whether the gap is direct is left open, since the calculated cell is nearly 4 copies of a smaller one, whose bands it folds together.", "Real 4f levels can lie within the gap, and absorb light below it.", "The remaining notes are on the crystal's structure and ground state.", "Dy is calculated as trivalent, with its 4f electrons held in the core, so their moment and levels are left out. Its PAW file is pslibrary's, regenerated with an added f projector that was set by agreement with VASP."], "values": {"band_gap_eV": 2.54, "gap_type": null, "least_direct_gap_eV": null}, "structure": {"cell": {"a": 8.283, "c": 23.654}, "sites": [["Rb", "3a", 0, 0, 0], ["Rb", "9e", 0.5, 0, 0], ["Dy", "9d", 0.5, 0, 0.5], ["Sc", "3b", 0, 0, 0.5], ["Se", "6c", 0, 0, 0.2329], ["Se", "18h", 0.1617, 0.8383, 0.5645]], "relaxed_in": "r²SCAN+rVV10", "starting_structure": "a calculated one from the Alexandria database"}, "ground_state": {"method": "r²SCAN+rVV10", "program": "our DFT code", "energy_above_hull_meV_per_atom": 7, "band_gap_eV": 2.01, "magnetic_order_without_4f_moments": "none"}, "run_times": {"this_property": ["Our DFT code, HSE06 single point with band energies (16 atoms, 25 k-points, bands at 3 k-points): 2.3 min on 16 vCPUs (Intel Xeon)."]}}